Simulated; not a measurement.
{"formula": "InAlAs2", "space_group": "R3m", "property": "Seebeck coefficient against doping and temperature", "of": {"carriers": "holes"}, "method": {"name": "Boltzmann equation at a constant relaxation time, on HSE06's bands with spin–orbit coupling, as our own script fitted them to its levels and r²SCAN's", "program": "The DFT code and BoltzTraP2 26.3.1"}, "notes": ["BoltzTraP2 interpolated the bands from 226 k-points that symmetry leaves distinct, and misses further points near the edges by about 1 meV.", "Each mass is that of one parabolic band with as many holes and the same conductivity or Seebeck coefficient.", "The values without an axis are for grains of all orientations side by side.", "While one sign of carrier conducts, the coefficient depends on how the relaxation time changes with energy, and not on its length. The second set of values has scattering in proportion to the density of states, which in doped crystals missed measurements by more, nearly always falling short, and sometimes had the wrong sign.", "Doping only moves the Fermi level in the static crystal's bands, which is crude at 10²¹ per cm³. Phonon drag and polarons are left out, and whether the crystal can be so doped or so heated isn't calculated."], "caution": "Some of these results are doubtful; see the notes after them.", "values": {"net_doping_per_cm3": [1e+18, 1e+19, 1e+20, 1e+21], "seebeck_coefficient_microvolt_per_K": {"300 K": [365, 191, 95, 33], "600 K": [516, 325, 172, 67], "900 K": [604, 409, 232, 99]}, "seebeck_coefficient_with_scattering_by_density_of_states_microvolt_per_K": {"300 K": [272, 99, 31, 13], "600 K": [396, 207, 75, 27], "900 K": [477, 286, 124, 44]}, "seebeck_coefficient_by_axis_microvolt_per_K": {"a": {"300 K": [361, 188, 93, 31], "600 K": [511, 321, 169, 64], "900 K": [600, 404, 228, 94]}, "c": {"300 K": [406, 229, 109, 45], "600 K": [552, 358, 190, 87], "900 K": [636, 440, 256, 124]}}, "conductivity_over_relaxation_time_1e18_per_ohm_m_s": {"300 K": [0.086, 0.75, 5.4, 42], "600 K": [0.061, 0.59, 5.2, 41], "900 K": [0.052, 0.52, 4.8, 40]}, "conductivity_over_relaxation_time_by_axis_1e18_per_ohm_m_s": {"a": {"300 K": [0.12, 1.0, 7.0, 53], "600 K": [0.082, 0.79, 6.8, 52], "900 K": [0.069, 0.68, 6.3, 50]}, "c": {"300 K": [0.02, 0.2, 2.0, 19], "600 K": [0.02, 0.2, 2.0, 19], "900 K": [0.02, 0.2, 2.0, 20]}}, "undoped_seebeck_coefficient_microvolt_per_K": {"900 K": -470}, "undoped_seebeck_coefficient_with_scattering_by_density_of_states_microvolt_per_K": {"900 K": -708}, "undoped_seebeck_coefficient_by_axis_microvolt_per_K": {"a": {"900 K": -403}, "c": {"900 K": -662}}, "undoped_conductivity_over_relaxation_time_1e18_per_ohm_m_s": {"900 K": 0.0013}, "undoped_conductivity_over_relaxation_time_by_axis_1e18_per_ohm_m_s": {"a": {"900 K": 0.0014}, "c": {"900 K": 0.001}}, "undoped_carriers_of_each_sign_per_cm3": {"900 K": 4800000000000000.0}, "fermi_level_below_the_valence_band_top_eV": {"300 K": [-0.04, 0.03, 0.14, 0.4], "600 K": [-0.16, -0.04, 0.11, 0.39], "900 K": [-0.32, -0.14, 0.06, 0.37]}, "conductivity_mass_in_electron_masses": {"300 K": [0.33, 0.37, 0.53, 0.68], "600 K": [0.46, 0.47, 0.55, 0.69], "900 K": [0.54, 0.54, 0.58, 0.71]}, "seebeck_mass_in_electron_masses": {"300 K": [0.37, 0.41, 0.73, 1.1], "600 K": [0.59, 0.62, 0.81, 1.2], "900 K": [0.79, 0.8, 0.9, 1.2]}, "highest_power_factor_over_relaxation_time_1e10_W_per_m_K2_s": {"300 K": 5.8, "600 K": 20, "900 K": 39}, "doping_at_that_power_factor_per_cm3": {"300 K": 4e+20, "600 K": 5e+20, "900 K": 1e+21}, "seebeck_coefficient_at_that_power_factor_microvolt_per_K": {"300 K": 58, "600 K": 97, "900 K": 101}, "with_a_coefficient_of_at_least_100_microvolt_per_K": {"highest_power_factor_over_relaxation_time_1e10_W_per_m_K2_s": {"300 K": 4.5, "600 K": 20}, "doping_at_that_power_factor_per_cm3": {"300 K": 8e+19, "600 K": 4e+20}, "seebeck_coefficient_at_that_power_factor_microvolt_per_K": {"300 K": 100, "600 K": 100}}, "gap_of_these_bands_eV": 1.27}, "structure": {"cell": {"a": 4.149, "c": 20.368}, "sites": [["In", "3a", 0, 0, 0], ["Al", "3a", 0, 0, 0.4989], ["As", "3a", 0, 0, 0.1293], ["As", "3a", 0, 0, 0.6186]], "relaxed_in": "r²SCAN+rVV10", "starting_structure": "a guess, made by putting other elements into another crystal's structure, and relaxing or resizing it with learned potentials"}, "ground_state": {"method": "r²SCAN+rVV10", "program": "dft", "energy_above_hull_meV_per_atom": 25, "magnetic_order": "none"}, "notes_on_the_results": {"notes": ["The bands are r²SCAN's, corrected by a fit to HSE06's own levels at 58 k-points. Near the edges the fit misses a point that is left out of it by about 1 meV, on average.", "The bands have a gap of 1.27 eV, against a gap of 1.02 eV in r²SCAN with spin–orbit coupling.", "Within 0.3 eV of their top, the valence bands have maxima at Γ (one valley) and at Γ (one valley, 0.16 eV lower).", "The undoped values hang on the gap, and the coefficient above all on the assumption that electrons and holes have the same relaxation time. At 900 K they hold only for a perfect crystal, since a real one's defects can outnumber so few carriers. At 300 and 600 K the gap is too wide for the sums to give them.", "The highest power factor is sought among the dopings of 10¹⁷ to 10²¹ per cm³ that give the coefficient the carriers' own sign, and leave the Fermi level within 0.5 eV of the gap. At 300 and 600 K its coefficient is under 100 μV/K in size, so the carriers' own conduction of heat would leave a poor thermoelectric.", "The remaining notes are on the crystal's structure and ground state.", "The crystal lies 25 meV per atom above another structure of this formula, one from Alexandria in space group I-42d.", "At its size, the gap in r²SCAN+rVV10 is typically 20 to 40% too narrow, by our tests, and can be under half the real one."], "on_the_method": {"known_error": "In our only tests with gaps over 1 eV in r²SCAN, on three oxides and TiCoSb, whose gaps reach 2.2 eV, it fell short of all 14 measured coefficients, typically by a third."}}, "run_times": {"this_property": ["r²SCAN single point, 2 runs (4 atoms): 5 s (108 k-points) and 5 s (392 k-points) on 4 vCPUs (AMD EPYC).", "r²SCAN single point with band energies, 2 runs (4 atoms, 108 k-points): 5 s (bands at 68 k-points) and 6 s (bands at 3 k-points) on 4 vCPUs (AMD EPYC).", "r²SCAN+SOC single point with band energies, 4 runs (4 atoms, 108 k-points): from 13 s (bands at 10 k-points) to 31 s (bands at 26 k-points) on 4 vCPUs, summing to 97 s.", "r²SCAN+SOC single point with band energies (4 atoms, 108 k-points, bands at 108 k-points): 10 s on 16 vCPUs (AMD EPYC).", "Gaussian-process model of a hybrid's correction to the bands, 3 runs: 1 to 2 s each on 4 vCPUs, summing to 5 s.", "HSE06+SOC single point with band energies, 2 runs (4 atoms, 64 k-points, light settings): 56 s (bands at 20 k-points) and 1.9 min (bands at 28 k-points) on 16 vCPUs.", "BoltzTraP2, band interpolation and Boltzmann transport (4 atoms, 10 bands, 226 irreducible k-points): 25 s on 4 vCPUs (Intel Xeon).", "BoltzTraP2, band interpolation and search for valleys (4 atoms, 10 bands, 226 irreducible k-points): 18 s on 4 vCPUs (Intel Xeon).", "Together these used 58 vCPU-minutes."]}}